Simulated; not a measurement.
{"formula": "Sc4GeTe4", "space_group": "C2/m", "property": "Seebeck coefficient against doping and temperature", "of": {"carriers": "holes"}, "method": {"name": "Boltzmann equation at a constant relaxation time, on r²SCAN's bands with spin–orbit coupling and without rVV10", "program": "The DFT code and BoltzTraP2 26.3.1", "known_error": "In our tests on six undoped semimetals at 300 K, it had the wrong sign in four, and missed the measured coefficients by 9 to 177 μV/K. In later tests with the DFT code on ScAs and WSi₂, whose bands overlap by over 1 eV, it had the right signs, and missed their small coefficients by up to 7 μV/K. Our only test on a doped crystal whose bands overlap by over 0.1 eV in r²SCAN was Cu₃SbSe₄, which is really a semiconductor, and there it missed measured coefficients by up to 340 μV/K. Our checks add no k-points between the lines that a note describes, so a value can occasionally be off by several times what they show, above all where many bands cross near an edge, as in a supercell."}, "notes": ["Each mass is that of one parabolic band with as many holes and the same conductivity or Seebeck coefficient. Those are of the holes alone, and count the undoped crystal's own among them.", "The values without an axis are for grains of all orientations side by side. In so low a symmetry the axes are the conductivity's principal ones, which are found anew at each doping and temperature.", "While one sign of carrier conducts, the coefficient depends on how the relaxation time changes with energy, and not on its length. The second set of values has scattering in proportion to the density of states, which in doped crystals missed measurements by more, nearly always falling short, and sometimes had the wrong sign. Among undoped semimetals it had the measured sign in CoSi, NbP, NbAs, TaAs and ScAs, but on r²SCAN's bands not in Fe₂VAl.", "Doping only moves the Fermi level in the static crystal's bands, which is crude at 10²¹ per cm³. Phonon drag and polarons are left out, and whether the crystal can be so doped or so heated isn't calculated."], "caution": "Some of these results are doubtful; see the notes after them.", "structure": {"cell": {"a": 13.596, "b": 4.059, "c": 10.013, "beta": 120.19}, "sites": [["Sc", "4i", 0.1911, 0, 0.2891], ["Sc", "4i", 0.4105, 0, 0.0923], ["Ge", "2a", 0, 0, 0], ["Te", "4i", 0.1949, 0, 0.799], ["Te", "4i", 0.3987, 0, 0.5968]], "relaxed_in": "r²SCAN+rVV10", "starting_structure": "a calculated one from the Alexandria database"}, "values": {"net_doping_per_cm3": [1e+18, 1e+19, 1e+20, 1e+21], "seebeck_coefficient_microvolt_per_K": {"300 K": [-21, -21, -18, 16], "600 K": [-31, -31, -25, 30], "900 K": [-34, -33, -26, 38]}, "seebeck_coefficient_with_scattering_by_density_of_states_microvolt_per_K": {"300 K": [5, 6, 11, -10], "600 K": [15, 16, 21, -11], "900 K": [18, 18, 20, -8]}, "seebeck_coefficient_by_axis_microvolt_per_K": {"best conducting": {"300 K": [-19, -19, -17, 18], "600 K": [-43, -42, -35, 34], "900 K": [-47, -47, -39, 43]}, "second": {"300 K": [-28, -28, -24, 17], "600 K": [-31, -31, -26, 32], "900 K": [-35, -35, -29, 41]}, "third": {"300 K": [-14, -13, -11, 13], "600 K": [-18, -17, -12, 24], "900 K": [-16, -15, -9, 29]}}, "conductivity_over_relaxation_time_1e18_per_ohm_m_s": {"300 K": [40, 40, 38, 53], "600 K": [42, 42, 40, 53], "900 K": [45, 45, 43, 52]}, "conductivity_over_relaxation_time_by_axis_1e18_per_ohm_m_s": {"best conducting": {"300 K": [43, 42, 40, 55], "600 K": [45, 45, 42, 55], "900 K": [49, 48, 46, 55]}, "second": {"300 K": [42, 42, 38, 53], "600 K": [44, 44, 41, 53], "900 K": [46, 46, 44, 53]}, "third": {"300 K": [36, 36, 34, 51], "600 K": [37, 37, 36, 50], "900 K": [39, 39, 39, 49]}}, "undoped_seebeck_coefficient_microvolt_per_K": {"300 K": -21, "600 K": -31, "900 K": -34}, "undoped_seebeck_coefficient_with_scattering_by_density_of_states_microvolt_per_K": {"300 K": 5, "600 K": 15, "900 K": 18}, "undoped_seebeck_coefficient_by_axis_microvolt_per_K": {"best conducting": {"300 K": -19, "600 K": -43, "900 K": -47}, "second": {"300 K": -28, "600 K": -31, "900 K": -35}, "third": {"300 K": -14, "600 K": -18, "900 K": -16}}, "undoped_conductivity_over_relaxation_time_1e18_per_ohm_m_s": {"300 K": 40, "600 K": 42, "900 K": 45}, "undoped_conductivity_over_relaxation_time_by_axis_1e18_per_ohm_m_s": {"best conducting": {"300 K": 43, "600 K": 45, "900 K": 49}, "second": {"300 K": 42, "600 K": 44, "900 K": 46}, "third": {"300 K": 36, "600 K": 37, "900 K": 39}}, "undoped_carriers_of_each_sign_per_cm3": {"300 K": 2.4e+20, "600 K": 2.6e+20, "900 K": 3.1e+20}, "fermi_level_below_the_valence_band_top_eV": {"300 K": [0.44, 0.44, 0.47, 0.79], "600 K": [0.45, 0.45, 0.48, 0.78], "900 K": [0.46, 0.47, 0.49, 0.76]}, "conductivity_mass_in_electron_masses": {"300 K": [0.31, 0.31, 0.33, 0.53], "600 K": [0.33, 0.33, 0.34, 0.54], "900 K": [0.36, 0.36, 0.38, 0.55]}, "seebeck_mass_in_electron_masses": {"300 K": [0.34, 0.34, 0.35, 0.53], "600 K": [0.36, 0.36, 0.36, 0.52], "900 K": [0.38, 0.38, 0.39, 0.52]}, "highest_power_factor_over_relaxation_time_1e10_W_per_m_K2_s": {"300 K": 1.3, "600 K": 4.7, "900 K": 7.5}, "doping_at_that_power_factor_per_cm3": {"300 K": 1e+21, "600 K": 1e+21, "900 K": 1e+21}, "seebeck_coefficient_at_that_power_factor_microvolt_per_K": {"300 K": 16, "600 K": 30, "900 K": 38}, "overlap_of_these_bands_eV": 0.6}, "ground_state": {"method": "r²SCAN+rVV10", "program": "dft", "energy_above_hull_meV_per_atom": 3, "magnetic_order": "none"}, "notes_on_the_results": {"notes": ["The undoped crystal's own electrons and holes change the coefficient by 10 μV/K or more up to 10²⁰ per cm³ at 300 K, up to 10²⁰ at 600 K and up to 10²⁰ at 900 K, and the second set's often at heavier doping and lower temperature too. Those values, of which some even have their sign reversed, hang on the overlap, and on giving electrons and holes the same relaxation time. r²SCAN can close a real gap. HSE06 gives these bands no gap.", "The bands have an overlap of 0.60 eV, against an overlap of 0.39 eV without spin–orbit coupling. A narrow gap or an overlap can change much with the method, and these results with it.", "Within 0.3 eV of their top, the valence bands have maxima at Γ (one valley) and at Γ (one valley, 0.09 eV lower).", "The sums count the calculated bands' states within 1.2 eV of the band edges, with BoltzTraP2's limit on the Fermi function's argument (fd._FD_XMAX) set to 60. For the second set, our script finds the mean squared velocity at each energy in bins of 0.005 meV, on up to eight randomly shifted k-meshes.", "BoltzTraP2 interpolated the bands from 1,913 k-points that symmetry leaves distinct, and misses further points near the edges by about 2 meV. The crystal's lattice planes lie up to 8.7 Å apart, so each k-point near a band edge was put on a line of 12 across the zone, at right angles to those planes. As a check, the sums were repeated with lines of half as many, and with a Fourier series that is smoother from one line to the next, and on a coarser mesh of the interpolated bands, each time with other random shifts. That changes the given tables of Seebeck coefficients and conductivities by 1% or less, with a coefficient's size taken as at least 86 μV/K and at most 500.", "If the real crystal has a gap, even HSE06 may leave it too narrow or closed, since the structure was relaxed without one, which can move the bonds that set it.", "The undoped values hang on the overlap, and the coefficient above all on the assumption that electrons and holes have the same relaxation time. At 300, 600 and 900 K the two sets disagree even in its sign, so the bands alone don't settle it.", "The highest power factor is sought among the dopings of 10¹⁷ to 10²¹ per cm³ that give the coefficient the carriers' own sign, and leave the Fermi level within 0.5 eV of the overlap. At 300, 600 and 900 K it is still rising at one of those limits. At 300, 600 and 900 K its coefficient is under 100 μV/K in size, so the carriers' own conduction of heat would leave a poor thermoelectric.", "The remaining notes are on the crystal's structure and ground state.", "Spin–orbit coupling takes the ground state's density of states at the Fermi level from 0.09 to 0.12 per eV per atom."]}, "run_times": {"this_property": ["r²SCAN single point (9 atoms, 48 k-points): 9 s on 4 vCPUs (AMD EPYC).", "r²SCAN single point (9 atoms, 400 k-points): 13 s on 16 vCPUs (AMD EPYC).", "r²SCAN single point with band energies (9 atoms, 200 k-points, bands at 239 k-points): 25 s on 16 vCPUs (AMD EPYC).", "r²SCAN single point with band energies (9 atoms, 200 k-points, bands at 12 k-points): 28 s on 4 vCPUs (AMD EPYC).", "r²SCAN+SOC single point with band energies, 11 runs (9 atoms, 216 k-points): from 32 s (bands at 53 k-points) to 4.2 min (bands at 214 k-points) on 16 vCPUs, summing to 17 min.", "BoltzTraP2, band interpolation and Boltzmann transport, 3 runs (9 atoms, 11 bands): from 87 s (1,472 irreducible k-points) to 2.3 min (1,913 irreducible k-points) on 16 vCPUs, summing to 5.9 min.", "BoltzTraP2, band interpolation and Boltzmann transport (9 atoms, 11 bands, 1,913 irreducible k-points): 55 s on 4 vCPUs (Intel Xeon).", "BoltzTraP2, band interpolation and search for valleys (9 atoms, 11 bands, 631 irreducible k-points): 31 s on 4 vCPUs (AMD EPYC).", "Together these used 6.4 vCPU-hours."]}}